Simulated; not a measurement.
{"formula": "Cu2InGaTe2Se2", "space_group": "C2", "property": "point defect", "of": {"defect": "Mg on Cu's site", "site": ["Cu", "2b", 0, 0.2748, 0.5]}, "method": {"name": "r²SCAN+rVV10 supercell at one k-point, searched from several starting structures in PBEsol, corrected for its size, and set against HSE06's band edges", "program": "VASP 6.6.1, with our DFT code for the band edges and the permittivity, and pydefect 0.10.1 for the correction", "known_error": "Twenty donors' levels were 0.15 eV from measured ones on average, but the seven deeper than 0.1 eV were 0.4 off and the worst 1.4; formation energies were 0.5 eV off for Schottky and Frenkel pairs, nearly all in halides, and a like calculation of neutral oxygen vacancies was 0.8 eV off."}, "notes": ["Only the nearest neighbours are listed, so longer bonds may be left out.", "The remaining notes are on the crystal's structure and ground state.", "r²SCAN+rVV10 puts Cu's and Ag's filled d levels too high, so such a compound's gap is typically 0.6 to 1.1 eV too narrow, and can close.", "With spin–orbit coupling a gap in r²SCAN+rVV10 is usually too narrow, so it needn't be nearer the real one than the gap without."], "caution": "Some of these results are doubtful; see the notes after them.", "values": {"host_band_gap_eV": 0.97, "stable_charges": [1, 0], "transition_levels": [{"charges": "+1/0", "above_valence_band_eV": 0.97, "below_conduction_band_eV": 0.01, "kind": "shallow donor"}], "formation_energy_with_fermi_level_at_valence_band_top_eV": {"+1": 0.1, "0": 1.06}, "formation_energy_with_fermi_level_in_mid_gap_eV": 0.58, "growth_for_these_energies": {"favours_the_defect": "most", "chemical_potentials_from_elements_at_0_K_eV": {"Mg": -2.17, "Cu": -0.12}, "in_equilibrium_with": ["the phases into which the crystal would decompose, in its place", "solid CuGaSe₂ from the Materials Project", "solid GaSe from the Materials Project", "solid MgSe from the Materials Project"]}}, "structure": {"cell": {"a": 8.336, "b": 11.744, "c": 5.893, "beta": 134.89}, "sites": [["Cu", "2a", 0, 0, 0], ["Cu", "2b", 0, 0.2748, 0.5], ["In", "2a", 0, 0.5055, 0], ["Ga", "2b", 0, 0.769, 0.5], ["Te", "4c", 0.2236, 0.1433, 0.9858], ["Se", "4c", 0.2354, 0.8826, 0.4725]], "relaxed_in": "r²SCAN+rVV10", "starting_structure": "a calculated one from the Materials Project"}, "ground_state": {"method": "r²SCAN+rVV10", "program": "our DFT code", "energy_above_hull_meV_per_atom": 34, "magnetic_order": "none"}, "notes_on_the_results": {"notes": ["Charges from +1 to −1 were calculated, in a supercell of 48 atoms whose images lie 11.0 Å apart. There, at one mean-value k-point, away from Γ, VASP relaxed twelve defect structures with PBEsol, and then, with r²SCAN+rVV10, the best at each charge that the defect held. A relaxation stops, often at its first step in the second functional, once it is predicted to gain under 4 meV more in the first or 8 meV in the second, and that gain is counted. One that runs out of steps may have up to 50 meV left. The size correction (after Kumagai and Oba) uses a static permittivity of 12.0 to 12.6 by axis, from our DFT code's perturbation theory with r²SCAN. That functional gives this crystal a direct gap of only 0.38 eV, so the permittivity is a rough one, from a coarse k-mesh that avoids the points of high symmetry. Of two sites it is on the one that is lowest at a charge of +1, by 0.05 eV in PBEsol. Its other charges were started only there, and on another site its levels may differ.", "Aligned by the mean electrostatic potential, HSE06's valence-band top lies 0.43 eV below r²SCAN+rVV10's, and its conduction-band bottom 0.20 eV above r²SCAN+rVV10's, whose gap is 0.35 eV with the supercell's settings. These values leave out spin–orbit coupling, which narrows the ground state's gap by 0.11 eV. Unless it is said below, a deep level stays put while those edges move, so its depth changes by that edge's shift.", "The level (+1/0) is shallow: no deeper state of its electron was found by a search that began in PBEsol, and a hydrogen-like model with a calculated band mass of 0.093 free-electron masses binds it by under 0.01 eV.", "At a charge of +1, it has 2 Se at 2.57 Å and 2 Te at 2.73 Å, where Cu had 2 Se at 2.45 Å and 2 Te at 2.55 Å.", "These energies put the crystal 34 meV per atom above its competing phases of other formulas, so it is taken as level with them, which narrows the chemical potentials' range or fixes them.", "At a charge of −1 the extra electrons spread widely from each of the search's usual starting structures that settled in PBEsol, whose conduction band lies too low. So four distorted starting structures were relaxed again at a k-point where that band lies 0.31 eV higher. The lowest structure that kept those electrons localised was relaxed in r²SCAN+rVV10 at the usual k-point, and kept them there too.", "With the Fermi level at the valence-band top, the formation energy is 2.96 eV at a charge of −1. By these runs that charge is never stable, and in a larger cell the defect may not keep it."]}, "run_times": {"this_property": ["Our DFT code, r²SCAN single point, 2 runs (8 atoms): 21 s (48 k-points) and 23 s (200 k-points) on 4 vCPUs.", "Our DFT code, r²SCAN single point with band energies (8 atoms, 128 k-points, bands at 180 k-points): 18 s on 16 vCPUs (AMD EPYC).", "Our DFT code, r²SCAN single point with band energies, 2 runs (8 atoms): 15 s (128 k-points, bands at 5 k-points) and 19 s (112 k-points, bands at 4 k-points) on 4 vCPUs.", "Our DFT code, HSE06 single point with band energies (8 atoms, 75 k-points, bands at 2 k-points): 2.3 min on 16 vCPUs (AMD EPYC).", "Our DFT code, HSE06 single point (8 atoms, 75 k-points): 77 s on 16 vCPUs (AMD EPYC).", "Our DFT code, r²SCAN DFPT permittivity and Born charges with their ground state (8 atoms, 45 k-points): 8.3 min on 4 vCPUs (Intel Xeon 6975P-C).", "Our DFT code, r²SCAN DFPT Γ-point phonons with their ground state (8 atoms, 45 k-points): 45 min on 4 vCPUs (Intel Xeon 6975P-C).", "pydefect, finite-size charge corrections, 12 runs: 2 to 3 s each on 4 vCPUs (AMD EPYC), summing to 26 s.", "Its runs, timed or not, include those on the perfect crystal, and any on an element, but not those behind its hull of competing phases."]}}